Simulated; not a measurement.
{"fragment": "SiHF3", "formula": "SiHF3", "face": "tetragonal MoSi₂(110)", "about": "Part of a network of reactions for the thermal atomic layer deposition of MoSi2 on itself. The slab was cut from the crystal at rev-vdW-DF2's lattice (a = 3.215, c = 7.867 Å), and is 6.8 Å thick, with its lowest 50% of atoms held and Mo and Si outermost. In rev-vdW-DF2 its surface energy is 8% above that of the lowest face that was tried, (112), at chemical potentials midway between those of the film's equilibria with its two neighbouring solids. In rev-vdW-DF2's tests of this slab with Cl, CO and an adatom, a finer k-mesh than the energies' moved an energy of adsorption by up to 0.005 eV (0.2%), a wider cell (where the site was the same) by 0.007 eV (0.3%), and more held layers by 0.04 eV (2.1%), where the percentages are of those energies' mean size. The film is taken to be this form of the crystal, though it may grow in another, or be amorphous.", "method": "Plane-wave PAW DFT. rev-vdW-DF2 made the structures and vibrations, from starts that learned potentials proposed, and r²SCAN+rVV10, optB88-vdW and RPBE are single points on those structures. optB88-vdW is close kin to rev-vdW-DF2, so their agreement shows little, and RPBE has no dispersion, so it binds large fragments too weakly. A star marks what is adsorbed. Each fragment is alone in its cell on a clean face, where a film that grows is crowded and rough. Energies are electronic, with no zero-point energy unless they say so. The slab is Mo28Si56, with its lowest 42 atoms held, in a cell of 1.25 nm² by 25 Å, with a dipole correction. Its k-mesh is 2×2 shifted for structures and 3×3 for energies, which are extrapolated from a Gaussian smearing of 0.2 eV. Each energy had a search for lower electronic states. rev-vdW-DF2's also tested for a magnet, and the other methods have spin only where it found one. Free molecules and solids were relaxed in rev-vdW-DF2 too, in cells and meshes of their own, and each method has one cutoff for them and the slab. Atoms count as bonded within 1.22 times the sum of their covalent radii plus 0.1 Å, and hollows of different stacking aren't told apart. Wavenumbers are with the slab held still, so by the reduced mass the stretch of a bond to one of its atoms is too low, by up to about half where that atom is much the lighter.", "search": "The learned potential PET-MAD relaxed 112 starts, which were made by bringing the free molecule down onto the face, so a form that lies behind a barrier isn't among them. It then tried 64 changes to the lowest. Another learned potential relaxed 144 more starts. DFT relaxed 5 of the proposed structures.", "known_errors": ["Against 9 binding energies of H, O and small molecules on Ru, Rh and Ir, derived from measurements, the mean absolute error was 0.33 eV (29% of the mean size) in rev-vdW-DF2, 0.49 (43%) in r²SCAN+rVV10, 0.33 (29%) in optB88-vdW and 0.29 (25%) in RPBE. In rev-vdW-DF2, all of them were too strong. RPBE's error is mostly that of NH₃ and two alkanes, which it binds too weakly or not at all. In rev-vdW-DF2, 7 differences between them of over 0.2 eV (0.61 on average) were 25% off, and 100% had the right sign. So rev-vdW-DF2 missed our pass mark (0.2 eV and 25%, with differences under 50% off and 85% right in sign). Trends between faces are barely tested. No measured case had a halogen, a precursor or a large ligand, or was on Mo or a compound.", "A random 75 early fragments were searched again, about three times as hard and from another seed. In rev-vdW-DF2 that found a state over 0.1 eV lower (3% of a mean formation energy) in 6 of them, by at most 0.8 eV. The larger ones among them had had about 50 to 65 starts on PET-MAD, where later ones have 112."], "first_starts_that_became_something_else_on_PET-MAD": {"SiF3* + H*": 32}, "adsorption_energy_eV": {"reaction": "SiHF3(g) → SiHF3*", "rev-vdW-DF2": -1.1, "r²SCAN+rVV10": -1.2, "optB88-vdW": -1.06, "RPBE": -0.51, "range": "0.69 eV, 71% of their mean size (0.14 eV without RPBE)", "signs": "agree"}, "formation_energy_eV": {"reaction": "3 HF(g) + SiH4(g) → SiHF3* + 3 H2(g)", "rev-vdW-DF2": -5.01, "r²SCAN+rVV10": -5.35, "optB88-vdW": -5.13, "RPBE": -4.03, "range": "1.32 eV, 27% of their mean size (0.34 eV without RPBE)", "signs": "agree"}, "desorption": {"about": "Whole, by detailed balance with an ideal gas, assuming that every collision sticks with no barrier, on 15 sites a nm². It may react sooner. The adsorbate's atoms vibrate harmonically on a rigid slab, with imaginary modes and those under 50 cm⁻¹ raised to that, which understates the entropy of what is loosely bound.", "°C": [200, 300, 400], "rev-vdW-DF2_zero_point_change_on_adsorbing_eV": -0.04, "free_energy_of_adsorption_at_10_Pa_eV": {"rev-vdW-DF2": [0.07, 0.31, 0.55], "r²SCAN+rVV10": [-0.03, 0.21, 0.44], "optB88-vdW": [0.11, 0.35, 0.58], "RPBE": [0.66, 0.9, 1.14]}, "log10_rate_constant_per_s": {"rev-vdW-DF2": [4.7, 6.7, 8.0], "r²SCAN+rVV10": [3.6, 5.7, 7.2], "optB88-vdW": [5.1, 6.9, 8.2], "RPBE": [11.0, 11.8, 12.4], "range": [7.4, 6.1, 5.2], "range_without_RPBE": [1.5, 1.2, 1.0]}}, "in_rev-vdW-DF2": {"bonded": "Si to 1 Mo; H to 1 Mo", "bonds_to_the_slab_Å": {"Si2–Mo(s)": [2.52], "H3–Mo(s)": [1.75]}, "own_bonds_Å": {"F1–Si2": 1.63, "Si2–H3": 1.87, "Si2–F4": 1.61, "Si2–F5": 1.61}, "bader_charge_e": -0.51, "bader_charges_e": {"F1": -0.87, "Si2": 2.4, "H3": -0.33, "F4": -0.86, "F5": -0.86}, "work_function_eV": {"clean": 4.45, "with_it": 5.23}, "d_band_centre_of_the_bonded_atoms_when_clean_eV": -0.11, "largest_move_of_a_slab_atom_Å": 0.11, "wavenumbers_cm-1": "25 43 53 167 172 175 299 305 419 480 700 769 812 855 1715", "poses_and_their_eV_above_it_on_the_structures_mesh": [["Si to 1 Mo; H to 1 Mo", 0.0], ["no bond to the slab", 0.75], ["no bond to the slab", 0.77]], "structure_Å": "F1 0.00 0.00 2.74; Si2 1.57 -0.35 2.44; H3 3.14 -0.71 1.49; F4 2.32 0.79 3.29; F5 1.76 -1.71 3.29; Mo(s) 2.22 -0.51 0.01"}, "run_times": ["a search for a fragment's poses with the learned potential PET-MAD (89 atoms): 694 s on 16 vCPUs (Intel Xeon).", "relaxations with a learned potential, and not DFT (89 atoms): 19 s on one shared H100.", "rev-vdW-DF2 relaxation of a slab, 6 runs (84 to 89 atoms): 23 to 327 s each on 16 vCPUs (AMD EPYC, Intel Xeon).", "rev-vdW-DF2 single point on a slab, with a search for lower electronic states, 3 runs (84 to 89 atoms): 23 to 894 s each on 16 vCPUs (AMD EPYC, Intel Xeon).", "r²SCAN+rVV10 single point on a slab, with a search for lower electronic states, 2 runs (84 to 89 atoms): 89 to 132 s each on 16 vCPUs (AMD EPYC).", "optB88-vdW single point on a slab, with a search for lower electronic states, 2 runs (84 to 89 atoms): 34 to 72 s each on 16 vCPUs (AMD EPYC, Intel Xeon).", "RPBE single point on a slab, with a search for lower electronic states, 2 runs (84 to 89 atoms): 37 to 58 s each on 16 vCPUs (AMD EPYC, Intel Xeon).", "rev-vdW-DF2 force constants of an adsorbate by finite differences in the DFT code (89 atoms): 796 s on 16 vCPUs (AMD EPYC)."]}